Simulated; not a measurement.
{"formula": "Rh2Ge3Se3", "space_group": "R-3", "property": "point defect", "of": {"defect": "As on Se's site", "site": ["Se", "18f", 0.0242, 0.1866, 0.3338]}, "method": {"name": "r²SCAN supercell at one k-point, searched from several starting structures in PBEsol, corrected for its size, and set against HSE06's band edges", "program": "VASP 6.6.1, with our DFT code for the band edges and the permittivity, and pydefect 0.10.1 for the correction", "known_error": "Twenty-four acceptors' levels were 0.26 eV from measured ones on average, and mostly too deep; formation energies were 0.5 eV off for Schottky and Frenkel pairs, nearly all in halides, and a like calculation of neutral oxygen vacancies was 0.8 eV off."}, "notes": ["This method can miss carriers that trap themselves on low-spin Co in its oxides, so it may miss one on Rh here, and a shallow level may in truth be deep.", "Only the nearest neighbours are listed, so longer bonds may be left out."], "values": {"host_band_gap_eV": 0.97, "stable_charges": [0, -1], "transition_levels": [{"charges": "0/-1", "above_valence_band_eV": 0.01, "below_conduction_band_eV": 0.96, "kind": "shallow acceptor"}], "formation_energy_with_fermi_level_at_valence_band_top_eV": {"0": 0.2, "-1": 0.2}, "formation_energy_with_fermi_level_in_mid_gap_eV": -0.28, "growth_for_these_energies": {"favours_the_defect": "most", "chemical_potentials_from_elements_at_0_K_eV": {"As": -0.29, "Se": -0.73}, "in_equilibrium_with": ["elemental Ge", "solid RhAs₂ from the Materials Project", "solid RhGe from the Materials Project"]}}, "structure": {"cell": {"a": 12.125, "c": 14.93}, "sites": [["Rh", "6c", 0, 0, 0.2469], ["Rh", "18f", 0.0011, 0.4973, 0.2491], ["Ge", "18f", 0.0106, 0.174, 0.8391], ["Ge", "18f", 0.0587, 0.6036, 0.106], ["Se", "18f", 0.0242, 0.1866, 0.3338], ["Se", "18f", 0.0509, 0.597, 0.5966]], "relaxed_in": "r²SCAN", "starting_structure": "a calculated one from the Materials Project"}, "ground_state": {"method": "r²SCAN", "program": "our DFT code", "energy_above_hull_meV_per_atom": 0, "magnetic_order": "none"}, "notes_on_the_results": {"notes": ["Charges from +1 to −1 were calculated, in a supercell of 64 atoms whose images lie 12.1 Å apart. There, at one mean-value k-point, away from Γ, VASP relaxed nine defect structures with PBEsol, and then, with r²SCAN, the best at each charge that the defect held. A relaxation stops, often at its first step in the second functional, once it is predicted to gain under 4 meV more in the first or 8 meV in the second, and that gain is counted. One that runs out of steps may have up to 50 meV left. The size correction (after Kumagai and Oba) uses a static permittivity of 22. Of two sites it is on the one that is lowest at a charge of −1, by 0.01 eV in PBEsol. Its other charges were started only there, and on another site its levels may differ.", "Aligned by the mean electrostatic potential, HSE06's valence-band top lies 0.12 eV below r²SCAN's, and its conduction-band bottom 0.21 eV above r²SCAN's, whose gap is 0.65 eV with the supercell's settings. Unless it is said below, a deep level stays put while those edges move, so its depth changes by that edge's shift.", "The level (0/−1) is shallow: no deeper state of its hole was found by a search that began in PBEsol, and a hydrogen-like model with a calculated band mass of 0.22 free-electron masses binds it by under 0.01 eV.", "At a charge of −1, it has 2 Rh at 2.48 to 2.53 Å and 2 Ge at 2.48 to 2.59 Å, where Se had 2 Rh at 2.50 to 2.55 Å and 2 Ge at 2.52 to 2.68 Å.", "With the Fermi level less than 0.77 eV below the conduction-band bottom its energy is below zero, so it would form until it had pushed the Fermi level back.", "The remaining notes are on the crystal's structure and ground state.", "At its size, the gap in r²SCAN is typically 20 to 40% too narrow, by our tests, and can be under half the real one."]}, "run_times": {"this_property": ["Our DFT code, r²SCAN single point (32 atoms, 3×3×3 k-mesh): 26 s on 4 vCPUs (AMD EPYC).", "Our DFT code, HSE06 single point with band energies (32 atoms, 32 k-points, bands at 1 k-point): 5.1 min on 32 vCPUs (AMD EPYC).", "Our DFT code, HSE06 single point (32 atoms, 32 k-points): 3.8 min on 32 vCPUs (AMD EPYC).", "Our DFT code, r²SCAN single point with band energies (32 atoms, 32 k-points, bands at 4 k-points): 14 s on 16 vCPUs (AMD EPYC).", "Our DFT code, r²SCAN DFPT Γ-point phonons, permittivity and Born charges with their ground state (32 atoms, 54 k-points, further k-points of its own for the field's response): 10 min on 16 vCPUs (AMD EPYC).", "pydefect, finite-size charge corrections, 8 runs: 2 to 3 s each on 4 vCPUs (AMD EPYC), summing to 20 s.", "Its runs, timed or not, include those on the perfect crystal, and any on an element, but not those behind its hull of competing phases."]}}